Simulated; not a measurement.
{"formula": "CaIn2F8", "space_group": "C2/m", "property": "point defect", "of": {"defect": "interstitial Ca"}, "method": {"name": "r²SCAN supercell at one k-point, searched from several starting structures in PBEsol, corrected for its size, and set against HSE06's band edges", "program": "VASP 6.6.1, with our DFT code for the band edges and the permittivity, and pydefect 0.10.1 for the correction"}, "notes": ["Charges from +2 to 0 were calculated, in a supercell of 88 atoms whose images lie 11.5 Å apart. There, at one mean-value k-point, away from Γ, VASP relaxed six defect structures with PBEsol, and then, with r²SCAN, the best at each charge that the defect held. A relaxation stops, often at its first step in the second functional, once it is predicted to gain under 4 meV more in the first or 8 meV in the second, and that gain is counted. One that runs out of steps may have up to 50 meV left. The size correction (after Kumagai and Oba) uses a static permittivity of 5.0 to 10.6 by axis.", "Only its likeliest places were calculated, so a lower one may have been missed. Only the nearest neighbours are listed, so longer bonds may be left out.", "The remaining notes are on the crystal's structure and ground state.", "The gap of a halide in r²SCAN is typically 25 to 35% too narrow, by our tests."], "caution": "Some of these results are doubtful; see the notes after them.", "structure": {"cell": {"a": 8.886, "b": 6.689, "c": 5.512, "beta": 103.21}, "sites": [["Ca", "2a", 0, 0, 0], ["In", "4i", 0.3192, 0, 0.5561], ["F", "4i", 0.1883, 0, 0.811], ["F", "4i", 0.438, 0, 0.2683], ["F", "8j", 0.1433, 0.1921, 0.3206]], "relaxed_in": "r²SCAN", "starting_structure": "a calculated one from the Alexandria database"}, "values": {"stable_charges": null, "transition_levels": null, "formation_energy_with_fermi_level_at_valence_band_top_eV": null, "formation_energy_with_fermi_level_in_mid_gap_eV": null}, "ground_state": {"method": "r²SCAN", "program": "our DFT code", "energy_above_hull_meV_per_atom": 33, "magnetic_order": "none"}, "notes_on_the_results": {"notes": ["The band edges are HSE06's, by our DFT code, 6.9 eV apart. Aligned by the mean electrostatic potential, HSE06's valence-band top lies 1.09 eV below r²SCAN's, and its conduction-band bottom 0.37 eV above r²SCAN's, whose gap is 5.45 eV with the supercell's settings. Unless it is said below, a deep level stays put while those edges move, so its depth changes by that edge's shift.", "The defect's levels aren't settled, since at a charge of 0 the whole cell rearranged. Started from the same rearrangement, the perfect supercell gains nothing that matters in PBEsol, so the rearrangement is the defect's own, and reaches too far for this cell.", "The study goes on without counting those runs of the defect, so none of the numbers below is settled. That leaves no calculated state at a charge of 0, though one there may be stable. It may lie far lower, so any formation energy below may be far too high, and any charge beyond those that were calculated is a guess. As the Fermi level rises through the gap, the defect's charge goes from +2 to +1, then 0. (+2/+1) lies 5.19 eV above the valence-band top and 1.71 eV below the conduction-band bottom: its electron traps itself on a single In (one with 7 F neighbours). That comes from the closed shell's own orbital, counted from the band edge, which avoids the self-interaction that spreads such a carrier. This level moves with that edge, so HSE06's shift is no part of its depth. (+1/0) isn't settled: at a charge of 0, a state that holds its electron may be missing. It isn't known whether the defect can turn negative.", "At a charge of +2, it has 6 F at 2.21 to 2.62 Å, and one Ca atom has moved 1.7 Å away from it. At a charge of +1 the defect has the trapped electron. 56% of its orbital is on one In, with 26% in all on four F nearby. The In's 7 bonds to F, of 2.00 to 2.32 Å, lengthen by between 0.06 and 0.47 Å.", "Formation energy, not settled: −2.53 eV with the Fermi level in mid-gap (−9.43 eV at the valence-band top and 2.50 eV or less at the conduction-band bottom), under the conditions of growth that favour the defect most, with a chemical potential, counted from the element at 0 K, of −5.29 eV for Ca, in equilibrium with solid CaF₂ from the Materials Project, solid InF₃ from the Materials Project and solid InF₂ from Alexandria. Under the conditions that favour it least, it costs 5.26 eV more. Where the energy is below zero, the defect would form until it had moved the Fermi level. These energies put the crystal 33 meV per atom above its competing phases of other formulas, so it is taken as level with them, which narrows the chemical potentials' range or fixes them.", "At a charge of +1 the defect can capture a hole from the valence-band top, which frees 5.19 eV. Its luminescence isn't settled, since its levels aren't, so these numbers are only for information. The atoms then move, by 4.8 amu^½ Å in mass-weighted distance, and give 2.19 eV to phonons, so the emission peaks at 2.99 eV. Of that relaxation, 0.54 eV is the correction for the cell's size, mostly for the ions' polarisation beyond it. The motion and its forces are only those within the cell. By the forces that set off that motion, the phonons' mean energy is 43 meV, and so the Huang–Rhys factor is 51. That makes the band 0.73 eV wide at half its height in the cold, and 0.88 eV at 300 K. The two states' parabolas cross 1.0 eV up, which is the classical barrier to capture without light. Any error in HSE06's gap passes into these energies.", "At a charge of 0 at least one starting structure didn't settle, or rearranged the whole cell, and is left out.", "These further numbers aren't settled. A state at a charge of 0 isn't counted, since the whole cell rearranged. If it is counted, then by r²SCAN's own states, at +2 and 0, without the trapped one, (+2/0) lies 0.92 eV below the conduction-band bottom."], "on_the_method": {"known_error": "This sort of defect wasn't checked systematically, but donors' levels deeper than 0.1 eV were 0.4 eV from measured ones on average, and anion vacancies' 0.6 eV; formation energies were 0.5 eV off for Schottky and Frenkel pairs, nearly all in halides, and a like calculation of neutral oxygen vacancies was 0.8 eV off."}}, "run_times": {"this_property": ["Our DFT code, r²SCAN single point (11 atoms, 60 k-points): 13 s on 4 vCPUs (Intel Xeon).", "Our DFT code, HSE06 single point (11 atoms, 36 k-points): 15 s on 16 vCPUs (AMD EPYC).", "Our DFT code, r²SCAN single point with band energies (11 atoms, 147 k-points, bands at 4 k-points): 11 s on 4 vCPUs (Intel Xeon).", "Our DFT code, r²SCAN DFPT Γ-point phonons, permittivity and Born charges with their ground state (11 atoms, 60 k-points, further k-points of its own for the field's response): 20 s on 16 vCPUs (AMD EPYC).", "pydefect, finite-size charge corrections, 12 runs: 2 to 4 s each on 4 vCPUs, summing to 33 s.", "Its runs, timed or not, include those on the perfect crystal, and any on an element, but not those behind its hull of competing phases."]}}